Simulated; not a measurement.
{"formula": "C5H6N2", "space_group": "P2_12_12_1", "property": "effective masses", "method": {"name": "r²SCAN+rVV10 without spin–orbit coupling or phonons, as the bare bands' conductivity masses, averaged over each edge's carriers at 300 K", "program": "The DFT code and BoltzTraP2 26.3.1"}, "notes": ["A carrier's mass is the harmonic mean over directions.", "The distance to the next band is the least at one k-point, among the states within 0.1 eV of the edge.", "Values are capped at 50 mₑ. A heavier mass is only rough, and the interpolation's noise can make it far too light.", "Coordinates of k are in the reciprocal axes of the conventional cell.", "The remaining notes are on the crystal's structure and ground state.", "In a crystal of molecules, the gap in r²SCAN+rVV10 was typically 35 to 45% narrower than by G₀W₀ in our tests."], "caution": "Some of these results are doubtful; see the notes after them.", "structure": {"cell": {"a": 5.385, "b": 7.012, "c": 11.877}, "sites": [["C", "4a", 0.0238, 0.0422, 0.0309], ["C", "4a", 0.062, 0.6375, 0.372], ["C", "4a", 0.0777, 0.1301, 0.2255], ["C", "4a", 0.126, 0.0548, 0.6432], ["C", "4a", 0.2506, 0.9432, 0.0415], ["H", "4a", 0.0102, 0.5011, 0.639], ["H", "4a", 0.0474, 0.6326, 0.8478], ["H", "4a", 0.0111, 0.2044, 0.3], ["H", "4a", 0.173, 0.135, 0.4709], ["H", "4a", 0.2348, 0.7167, 0.3731], ["H", "4a", 0.2517, 0.6283, 0.5754], ["N", "4a", 0.1026, 0.5423, 0.5671], ["N", "4a", 0.2054, 0.9626, 0.7355]], "relaxed_in": "r²SCAN+rVV10", "starting_structure": "a measured one from the Crystallography Open Database"}, "values": {"electron_mass_mₑ": 2.7, "electron_masses_by_direction_mₑ": {"along a": 1.5, "along c": 2.6, "along b": 14}, "electron_density_of_states_mass_mₑ": 6.9, "effective_density_of_conduction_states_at_300_K_per_cm3": 4.6e+20, "conduction_bottom_at": "near k = (0.39, 0.24, 0)", "distance_to_the_next_conduction_band_eV": 0.0, "hole_mass_mₑ": 7.7, "hole_masses_by_direction_mₑ": {"along c": 5.0, "along a": 5.6, "along b": "over 50"}, "hole_density_of_states_mass_mₑ": 13, "effective_density_of_valence_states_at_300_K_per_cm3": 1.1e+21, "valence_top_at": "zone-boundary point k = (0.5, 0.5, 0)", "distance_to_the_next_valence_band_eV": 0.0}, "ground_state": {"method": "r²SCAN+rVV10", "program": "dft", "energy_above_hull_meV_per_atom": 154, "magnetic_order": "none"}, "notes_on_the_results": {"notes": ["The valence band comes within 0.02 eV of its top at a point near k = (0.39, 0.24, 0) too.", "Holes, whose edge lies at the zone-boundary point k = (0.5, 0.5, 0): 4.98 mₑ along c, 5.62 along a and 120 along b, with a harmonic mean of 7.75. Their band comes within 0.02 eV of that edge at a point near k = (0.39, 0.24, 0), where the gap counts as direct. Their density-of-states mass, with all bands and valleys, is 12.6 mₑ. Two bands meet at the edge, to within 5 meV.", "The remaining notes are on the crystal's structure and ground state.", "Its volume ends 6% smaller than in the measured structure from which it began. The calculation leaves out thermal and zero-point expansion."], "on_the_method": {"known_error": "We have no test on crystals of molecules or on bands as narrow as its holes', whose masses depend strongly on the functional, and whose real carriers often hop as small polarons."}}, "run_times": {"this_property": ["r²SCAN+rVV10 single point with band energies, 7 runs (52 atoms, 24 k-points): from 9 s (bands at 2 k-points) to 65 s (bands at 320 k-points) on 16 vCPUs (AMD EPYC), summing to 4.2 min.", "BoltzTraP2, band interpolation and Boltzmann transport (52 atoms, 9 bands, 621 irreducible k-points): 13 s on 4 vCPUs (AMD EPYC).", "Together these used 68 vCPU-minutes."]}}